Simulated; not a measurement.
{"formula": "Mg4VN4", "space_group": "P-1", "property": "effective masses", "method": {"name": "r²SCAN without spin–orbit coupling or phonons, as the bare bands' conductivity masses, averaged over each edge's carriers at 300 K", "program": "The DFT code and BoltzTraP2 26.3.1", "known_error": "We have no test on magnets or on bands as narrow as its electrons' and holes', whose masses depend strongly on the functional, and whose real carriers often hop as small polarons."}, "notes": ["A carrier's mass is the harmonic mean over directions.", "The distance to the next band is the least at one k-point, among the states within 0.1 eV of the edge.", "The moments are held in their order, which a real crystal may have lost at 300 K. Another order, even of nearly the same energy, can halve or double a heavy mass.", "The remaining notes are on the crystal's structure and ground state.", "r²SCAN can choose the wrong magnetic order, or give one to a crystal that really has none."], "caution": "Some of these results are doubtful; see the notes after them.", "values": {"electron_mass_mₑ": 3.3, "electron_masses_by_direction_mₑ": {"at 9° from [1−10]": 1.6, "at 24° from [110]": 5.2, "at 8° from c": 12}, "electron_density_of_states_mass_mₑ": 7.1, "effective_density_of_conduction_states_at_300_K_per_cm3": 4.7e+20, "distance_to_the_next_conduction_band_of_its_spin_eV": 0.01, "hole_mass_mₑ": 3.5, "hole_masses_by_direction_mₑ": {"at 21° from [1−10]": 2.3, "at 21° from [110]": 3.4, "at 8° from c": 7.8}, "hole_density_of_states_mass_mₑ": 6.6, "effective_density_of_valence_states_at_300_K_per_cm3": 4.2e+20, "distance_to_the_next_valence_band_of_its_spin_eV": 0.02}, "structure": {"cell": {"a": 5.351, "b": 5.346, "c": 8.178, "alpha": 71.42, "beta": 84.12, "gamma": 69.5}, "sites": [["Mg", "2i", 0.2276, 0.3312, 0.2952], ["Mg", "2i", 0.245, 0.5494, 0.9189], ["Mg", "2i", 0.2473, 0.9603, 0.0938], ["Mg", "2i", 0.2564, 0.7426, 0.5023], ["V", "2i", 0.2284, 0.1108, 0.7343], ["N", "2i", 0.0119, 0.3031, 0.88], ["N", "2i", 0.0143, 0.92, 0.6959], ["N", "2i", 0.3314, 0.3123, 0.5361], ["N", "2i", 0.4907, 0.819, 0.8794]], "relaxed_in": "r²SCAN", "starting_structure": "a calculated one from the Materials Project"}, "ground_state": {"method": "r²SCAN", "program": "dft", "energy_above_hull_meV_per_atom": 53, "magnetic_order": "antiferromagnetic"}, "notes_on_the_results": {"notes": ["The gap of these bands, 0.25 eV, is well under HSE06's, 0.43, so their edges may be other states than the real ones, or have other shapes.", "The real crystal may be a metal, without these band edges.", "The magnetic cell is twice as large as the crystal's primitive cell. That folds the bands, so the next band can be the same one, brought from another wavevector.", "The remaining notes are on the crystal's structure and ground state.", "In r²SCAN, a gap as narrow as this crystal's is often half the real one, or less."]}, "run_times": {"this_property": ["r²SCAN single point with band energies, 6 runs (36 atoms, 96 k-points, spin-polarised): from 46 s (bands at 2 k-points) to 2.6 min (bands at 320 k-points) on 16 vCPUs (AMD EPYC), summing to 9.5 min.", "BoltzTraP2, band interpolation and Boltzmann transport (36 atoms, 14 bands, 606 irreducible k-points): 12 s on 4 vCPUs (AMD EPYC).", "Together these used 2.6 vCPU-hours."]}}